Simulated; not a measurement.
{"formula": "AuIrSe2", "space_group": "R-3m", "property": "effective masses", "method": {"name": "r²SCAN without spin–orbit coupling or phonons, as the bare bands' conductivity masses, averaged over each edge's carriers at 300 K", "program": "The DFT code and BoltzTraP2 26.3.1"}, "notes": ["A carrier's mass is the harmonic mean over directions.", "The distance to the next band is the least at one k-point, among the states within 0.1 eV of the edge.", "Spin–orbit coupling on its heavy atoms can change the masses markedly.", "Coordinates of k are in the reciprocal axes of the conventional cell."], "caution": "Some of these results are doubtful; see the notes after them.", "values": {"electron_mass_mₑ": 0.32, "electron_masses_by_direction_mₑ": {"in the ab plane": 0.36, "along c": 0.25}, "electron_density_of_states_mass_mₑ": 1.1, "effective_density_of_conduction_states_at_300_K_per_cm3": 2.8e+19, "conduction_bottom_at": "near k = (0, 0.33, 0.86)", "distance_to_the_next_conduction_band_eV": 2.27, "hole_mass_mₑ": 0.88, "hole_masses_by_direction_mₑ": {"in the ab plane": 1.2, "along c": 0.57}, "hole_density_of_states_mass_mₑ": 3.4, "effective_density_of_valence_states_at_300_K_per_cm3": 1.6e+20, "valence_top_at": "near k = (0, 0.14, 1.29)", "distance_to_the_next_valence_band_eV": 0.03}, "structure": {"cell": {"a": 3.751, "c": 21.899}, "sites": [["Au", "3a", 0, 0, 0], ["Ir", "3b", 0, 0, 0.5], ["Se", "6c", 0, 0, 0.1107]], "relaxed_in": "r²SCAN", "starting_structure": "a calculated one from the Alexandria database"}, "ground_state": {"method": "r²SCAN", "program": "dft", "energy_above_hull_meV_per_atom": 36, "magnetic_order": "none"}, "notes_on_the_results": {"notes": ["The gap of these bands, 0.86 eV, is well under HSE06's with spin–orbit coupling, 1.45, so a light band's mass is probably too light.", "The remaining notes are on the crystal's structure and ground state.", "At its size, the gap in r²SCAN is typically 20 to 40% too narrow, by our tests, and can be under half the real one."], "on_the_method": {"known_error": "These bands' gap is far from HSE06's, which our tests don't cover, and a light band's mass can then be off by a factor of two or more."}}, "run_times": {"this_property": ["r²SCAN single point with band energies, 7 runs (4 atoms, 256 k-points): from 8 s (bands at 248 k-points) to 16 s (bands at 320 k-points) on 4 vCPUs (AMD EPYC), summing to 78 s.", "BoltzTraP2, band interpolation and Boltzmann transport (4 atoms, 3 bands, 667 irreducible k-points): 44 s on 4 vCPUs (Intel Xeon).", "Together these used 8.1 vCPU-minutes."]}}